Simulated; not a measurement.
{"material": "amorphous SiO₂/largely crystalline HfO₂ with an oxide layer of 75% Sn and 25% Ga", "family": "dipole layers between amorphous silica and largely crystalline hafnia", "design": {"dopant": "Sn", "codopant": "Ga", "share": 25}, "added_cations_1e14_per_cm2": {"Ga": 1.81, "Sn": 5.44}, "method": "Learned potentials made this structure. NEP89 quenched the two films, and PET-MAD relaxed them, and then, with every mass set to 25 u, melted the middle of the stack at 5000 K, held it at 3200 K for 4.5 ps, cooled it to 1400 K in 9 ps and then to 100 K, and relaxed it. r²SCAN at 500 eV (PAW, Γ point, dipole correction) then relaxed it for up to 12 steps, towards 0.12 eV/Å. Atoms tagged 0 stayed where the potentials put them, and those tagged 2 moved as one body. The undoped stacks' and crystalline oxides' values were calculated beforehand in the DFT code, with the same PAW files. A threshold shift is the vacuum step of a blank, which is the same stack with a layer of HfO₂, less this stack's.", "check_against_measurements": "This method missed its check: for six elements, differences between mean shifts were 0.32 V off, where 0.25 was allowed and predicting no change gives 0.44. That supports a large change's direction, and not its size. The other quantities are unchecked. No measured shift was compared for Ga. No measured shift was compared for Sn.", "limits": "There is no silicon channel, gate metal or fixed charge, and the layer was put at the interface by hand. The potentials have no explicit long-range electrostatics. PET-MAD's energies favour large dipoles more than r²SCAN's do, so it probably exaggerates differences between layers. The slab's free faces can set its gap. The melt's height is fixed by an assumed volume for each oxide, which the added thickness mostly repeats.", "note": "This is one small glass. Its step scatters from glass to glass by 0.6 to 1.2 V, depending on the layer, so only the mean of many is a prediction. A state's shares are as the DFT code divides it among the atoms, and another division would give other shares.", "zero_of_the_shifts": "The blank only adds HfO₂ to HfO₂, which should shift nothing, yet its vacuum step lies 0.26 ± 0.05 V from that of the stack with no layer, for an unknown cause. So the zero of these shifts is unsure by about that much, and those from the blank were mostly more negative than the measured ones.", "threshold_shift_of_all_cells_V": {"mean": 0.114, "standard_error": 0.069, "cells": 120, "mean_from_the_stack_with_no_layer": 0.375}, "r2SCAN": {"vacuum_step_hafnia_less_silica_eV": -1.881, "slab_gap_eV": 3.031, "highest_filled_state_shares": {"O": 0.96, "Si": 0.0, "Hf": 0.03, "Ga": 0.0, "Sn": 0.01}, "lowest_empty_state_shares": {"O": 0.58, "Si": 0.03, "Hf": 0.06, "Ga": 0.01, "Sn": 0.32}, "threshold_shift_V": 0.381, "largest_force_left_eV_per_angstrom": 0.092, "dopants": {"Ga": {"effective_coordination_number": 3.89, "oxygen_bond_angstrom": 1.871, "share_of_its_oxygens_on_Si": 0.0, "share_of_its_oxygens_on_Hf": 1.0}, "Sn": {"effective_coordination_number": 4.84, "oxygen_bond_angstrom": 2.02, "share_of_its_oxygens_on_Si": 0.5, "share_of_its_oxygens_on_Hf": 0.46}}, "Si_O_Si_bridges": 41, "oxygens_on_one_Si": 14, "O_O_bonds": 0}, "structure_from_the_learned_potentials": {"cell_angstrom": [10.5, 10.5, 29.0], "elements": "O Si O O O O Si O O O Si O O O Si O O Si O Si O Si O O O Si O Si Si O Si Si O O O O Si O O O O O Si O O O O O Si Si Si Si O O O O O O O O Si O O Si Si Si O O Si O Si O O Hf O Hf Hf Hf Hf O Hf O Hf Hf O O Hf O Hf O Hf O Hf O O Hf O O O Hf O Hf O O O O O O O O O O Hf O O O O O O O O O O O Hf Hf Hf O Hf O O Hf O O O O Hf O Hf O Hf O O O O O O Ga Sn O O O O O O O O Ga Sn O Sn Sn O O O Sn Sn", "tags": "01010000100110100100010101110100001000111101111011010101101111101001001111221122122112121211222211111221222112212122211112221221111212111222212111111111111111111111111", "positions_angstrom": [[2.121, 7.28, 5.146], [6.667, 9.194, 9.702], [10.264, 1.556, 7.881], [4.157, 4.521, 12.892], [2.691, 8.242, 7.635], [8.355, 8.876, 6.701], [4.831, 10.38, 6.03], [0.05, 10.174, 5.92], [6.308, 3.37, 13.074], [6.27, 8.581, 8.268], [0.687, 0.964, 6.657], [1.437, 0.883, 12.21], [1.339, 2.5, 9.967], [10.127, 7.461, 5.517], [8.229, 0.026, 13.285], [0.096, 8.623, 7.933], [5.405, 4.219, 6.296], [4.892, 5.479, 10.065], [1.073, 3.748, 7.486], [0.381, 2.865, 8.64], [3.674, 9.359, 5.451], [8.821, 4.119, 10.456], [3.021, 3.514, 5.623], [5.39, 9.283, 10.676], [0.8, 4.905, 5.162], [4.362, 5.289, 14.294], [7.767, 6.743, 12.648], [4.976, 3.335, 12.052], [0.868, 6.426, 5.73], [5.239, 3.987, 10.603], [1.425, 3.586, 5.911], [3.498, 0.993, 8.252], [4.831, 1.484, 5.556], [4.603, 10.494, 7.622], [7.954, 2.752, 10.423], [6.742, 6.724, 6.539], [9.913, 8.779, 6.471], [4.023, 2.496, 7.854], [3.269, 0.642, 9.794], [1.171, 6.048, 11.846], [7.101, 9.389, 13.593], [7.993, 5.486, 10.276], [6.857, 8.356, 6.783], [3.328, 5.813, 10.282], [3.076, 7.968, 11.874], [9.793, 3.92, 9.197], [5.739, 6.53, 10.956], [1.055, 6.288, 7.348], [2.297, 6.84, 11.007], [7.346, 6.737, 11.094], [1.317, 7.613, 8.238], [7.416, 1.292, 10.755], [0.813, 2.128, 5.508], [8.444, 0.547, 11.798], [2.126, 0.716, 7.4], [3.62, 2.266, 11.814], [1.504, 3.534, 12.411], [6.137, 9.443, 5.787], [5.502, 2.185, 15.256], [1.435, 7.504, 9.817], [1.9, 2.263, 11.515], [9.555, 9.924, 14.0], [2.497, 1.641, 14.806], [5.452, 5.758, 6.909], [6.847, 2.742, 14.461], [3.242, 7.932, 6.118], [4.287, 6.706, 6.302], [7.289, 0.215, 9.549], [4.372, 2.923, 6.311], [5.309, 5.519, 8.516], [0.477, 4.768, 12.538], [7.728, 8.154, 10.388], [4.298, 3.959, 20.166], [3.582, 2.372, 16.106], [2.486, 3.313, 21.833], [4.237, 4.728, 22.319], [1.682, 5.266, 15.455], [9.536, 3.0, 19.664], [4.236, 9.975, 22.332], [5.991, 5.84, 22.038], [5.718, 8.298, 19.831], [9.485, 3.31, 21.837], [0.736, 4.725, 22.319], [0.596, 5.724, 18.409], [0.996, 6.565, 16.656], [2.486, 0.588, 22.036], [9.328, 8.237, 19.762], [4.235, 8.601, 23.804], [0.583, 0.205, 18.418], [7.733, 3.352, 23.791], [4.211, 0.202, 18.396], [7.93, 4.451, 20.219], [9.487, 2.059, 23.421], [2.486, 8.561, 21.849], [4.233, 3.356, 23.79], [0.738, 9.973, 22.332], [0.294, 5.148, 14.088], [2.384, 4.799, 18.294], [0.308, 9.794, 20.161], [5.782, 10.475, 15.038], [0.388, 10.347, 16.339], [7.738, 4.725, 22.322], [0.736, 6.159, 23.85], [7.752, 9.726, 20.169], [4.237, 0.916, 23.849], [5.984, 3.315, 21.835], [5.984, 8.563, 21.849], [0.828, 1.946, 19.463], [4.386, 9.958, 20.278], [0.737, 0.915, 23.85], [0.739, 3.354, 23.79], [4.028, 7.362, 19.634], [2.487, 7.306, 23.428], [2.383, 9.704, 18.558], [7.742, 6.159, 23.852], [9.486, 0.582, 22.041], [5.989, 0.588, 22.038], [0.639, 4.438, 20.182], [7.918, 3.455, 15.406], [5.906, 9.497, 18.231], [0.866, 7.328, 19.642], [9.488, 5.838, 22.034], [9.485, 8.559, 21.847], [4.237, 6.16, 23.848], [6.157, 3.312, 19.628], [7.735, 9.973, 22.334], [5.987, 2.063, 23.419], [10.073, 1.902, 14.565], [2.451, 3.384, 19.583], [7.825, 1.938, 19.858], [3.136, 1.999, 18.107], [2.488, 2.064, 23.418], [7.374, 7.188, 19.804], [2.485, 5.84, 22.034], [9.261, 6.671, 18.416], [4.29, 0.291, 16.36], [7.526, 0.41, 18.498], [7.737, 0.914, 23.854], [9.488, 7.306, 23.428], [0.737, 8.601, 23.804], [5.988, 7.308, 23.43], [1.118, 3.564, 16.314], [7.732, 8.6, 23.805], [8.285, 7.637, 15.678], [5.175, 8.442, 14.889], [9.599, 4.276, 11.861], [5.84, 5.767, 14.636], [7.763, 5.667, 18.744], [3.416, 8.462, 13.765], [3.199, 6.475, 14.37], [3.674, 4.346, 15.473], [5.775, 1.602, 18.522], [6.409, 4.624, 18.181], [7.348, 1.213, 14.03], [5.925, 1.558, 11.403], [9.58, 4.163, 17.963], [9.319, 1.583, 17.831], [2.458, 8.258, 19.874], [9.18, 9.352, 16.007], [1.736, 9.182, 14.342], [4.36, 0.282, 11.374], [9.702, 2.901, 16.225], [7.439, 10.436, 16.324], [4.364, 10.283, 13.293], [9.263, 9.464, 18.105], [6.913, 7.401, 14.286], [0.975, 0.517, 14.215]]}, "structure_after_r2SCAN": {"cell_angstrom": [10.5, 10.5, 29.0], "elements": "O Si O O O O Si O O O Si O O O Si O O Si O Si O Si O O O Si O Si Si O Si Si O O O O Si O O O O O Si O O O O O Si Si Si Si O O O O O O O O Si O O Si Si Si O O Si O Si O O Hf O Hf Hf Hf Hf O Hf O Hf Hf O O Hf O Hf O Hf O Hf O O Hf O O O Hf O Hf O O O O O O O O O O Hf O O O O O O O O O O O Hf Hf Hf O Hf O O Hf O O O O Hf O Hf O Hf O O O O O O Ga Sn O O O O O O O O Ga Sn O Sn Sn O O O Sn Sn", "tags": "01010000100110100100010101110100001000111101111011010101101111101001001111221122122112121211222211111221222112212122211112221221111212111222212111111111111111111111111", "positions_angstrom": [[2.121, 7.28, 5.146], [6.592, 9.168, 9.717], [10.264, 1.556, 7.881], [3.933, 4.468, 12.817], [2.691, 8.242, 7.635], [8.355, 8.876, 6.701], [4.831, 10.38, 6.03], [0.05, 10.174, 5.92], [6.053, 3.267, 13.08], [6.27, 8.581, 8.268], [0.687, 0.964, 6.657], [1.216, 0.789, 12.148], [1.29, 2.51, 9.984], [10.127, 7.461, 5.517], [7.93, -0.098, 13.238], [0.096, 8.623, 7.933], [5.405, 4.219, 6.296], [4.801, 5.418, 10.029], [1.073, 3.748, 7.486], [0.381, 2.865, 8.64], [3.674, 9.359, 5.451], [8.704, 4.077, 10.383], [3.021, 3.514, 5.623], [5.289, 9.229, 10.658], [0.8, 4.905, 5.162], [4.071, 5.152, 14.268], [7.614, 6.6, 12.631], [4.77, 3.265, 12.014], [0.868, 6.426, 5.73], [5.088, 3.916, 10.574], [1.425, 3.586, 5.911], [3.498, 0.993, 8.252], [4.831, 1.484, 5.556], [4.603, 10.494, 7.622], [7.78, 2.745, 10.362], [6.742, 6.724, 6.539], [9.913, 8.779, 6.471], [4.023, 2.496, 7.854], [3.199, 0.609, 9.769], [1.06, 5.892, 11.727], [6.786, 9.256, 13.482], [7.914, 5.472, 10.202], [6.857, 8.356, 6.783], [3.23, 5.739, 10.179], [2.994, 7.796, 11.868], [9.724, 3.866, 9.167], [5.631, 6.46, 10.946], [1.055, 6.288, 7.348], [2.2, 6.722, 10.955], [7.239, 6.676, 11.064], [1.317, 7.613, 8.238], [7.253, 1.292, 10.731], [0.813, 2.128, 5.508], [8.231, 0.551, 11.818], [2.126, 0.716, 7.4], [3.445, 2.174, 11.836], [1.312, 3.416, 12.485], [6.137, 9.443, 5.787], [5.165, 2.01, 15.205], [1.381, 7.504, 9.816], [1.74, 2.188, 11.542], [9.24, 9.738, 13.928], [2.154, 1.46, 14.743], [5.452, 5.758, 6.909], [6.526, 2.58, 14.453], [3.242, 7.932, 6.118], [4.287, 6.706, 6.302], [7.172, 0.197, 9.545], [4.372, 2.923, 6.311], [5.309, 5.519, 8.516], [0.317, 4.685, 12.487], [7.629, 8.129, 10.44], [3.843, 3.66, 20.054], [3.22, 2.178, 16.049], [2.017, 3.001, 21.725], [3.767, 4.415, 22.211], [1.39, 5.123, 15.438], [9.094, 2.723, 19.564], [3.766, 9.662, 22.224], [5.521, 5.527, 21.931], [5.258, 8.015, 19.714], [9.016, 2.997, 21.729], [0.266, 4.413, 22.211], [0.154, 5.46, 18.326], [0.637, 6.387, 16.644], [2.016, 0.275, 21.928], [8.873, 7.949, 19.657], [3.766, 8.288, 23.696], [0.179, -0.055, 18.348], [7.263, 3.04, 23.684], [3.771, -0.092, 18.264], [7.474, 4.167, 20.108], [9.018, 1.746, 23.313], [2.016, 8.249, 21.741], [3.763, 3.043, 23.682], [0.268, 9.661, 22.224], [0.087, 5.146, 14.005], [1.949, 4.513, 18.189], [-0.134, 9.5, 20.067], [5.461, 10.323, 14.959], [0.041, 10.141, 16.266], [7.269, 4.413, 22.214], [0.266, 5.847, 23.742], [7.292, 9.426, 20.055], [3.767, 0.604, 23.741], [5.514, 3.003, 21.727], [5.514, 8.25, 21.741], [0.384, 1.662, 19.418], [3.939, 9.675, 20.163], [0.267, 0.603, 23.743], [0.27, 3.042, 23.682], [3.57, 7.079, 19.518], [2.017, 6.994, 23.32], [1.952, 9.395, 18.453], [7.272, 5.847, 23.745], [9.016, 0.27, 21.933], [5.519, 0.275, 21.931], [0.187, 4.159, 20.082], [7.596, 3.274, 15.403], [5.465, 9.216, 18.107], [0.401, 7.045, 19.581], [9.018, 5.525, 21.927], [9.015, 8.246, 21.74], [3.767, 5.848, 23.74], [5.701, 3.013, 19.526], [7.265, 9.66, 22.226], [5.517, 1.751, 23.312], [9.724, 1.705, 14.476], [1.997, 3.1, 19.48], [7.382, 1.652, 19.745], [2.662, 1.7, 18.014], [2.018, 1.752, 23.31], [6.899, 6.896, 19.676], [2.015, 5.527, 21.926], [8.808, 6.374, 18.332], [3.923, 0.101, 16.25], [7.087, 0.126, 18.404], [7.267, 0.602, 23.746], [9.018, 6.993, 23.32], [0.267, 8.288, 23.696], [5.519, 6.996, 23.322], [0.739, 3.39, 16.178], [7.262, 8.287, 23.698], [7.965, 7.443, 15.588], [4.891, 8.287, 14.818], [9.449, 4.189, 11.805], [5.549, 5.638, 14.622], [7.299, 5.378, 18.634], [3.134, 8.318, 13.749], [2.91, 6.339, 14.382], [3.369, 4.154, 15.393], [5.315, 1.317, 18.435], [5.967, 4.3, 18.067], [7.025, 1.051, 14.02], [5.745, 1.515, 11.36], [9.192, 3.891, 17.875], [8.924, 1.323, 17.747], [2.0, 7.967, 19.767], [8.853, 9.141, 15.924], [1.424, 9.028, 14.226], [4.222, 0.187, 11.358], [9.362, 2.662, 16.158], [7.092, 10.194, 16.256], [4.075, 10.166, 13.254], [8.874, 9.193, 18.014], [6.617, 7.251, 14.179], [0.645, 0.352, 14.1]]}, "run_times": ["melt and quench of 2 cells with the learned potential PET-MAD, 64 runs (167 atoms): 2,105 to 6,058 s each on 4 vCPUs (AMD EPYC, Intel Xeon).", "r²SCAN relaxation, 128 runs (167 atoms): 113 to 1,350 s each on 16 vCPUs (AMD EPYC, Intel Xeon).", "HSE06 single point, 4 runs (167 atoms): 551 to 1,048 s each on 16 vCPUs (Intel Xeon)."]}